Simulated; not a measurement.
{"formula": "Rb2LiPuBr6", "space_group": "P2_1/c", "property": "magnetic ground state among collinear orders", "method": {"name": "r²SCAN+rVV10", "program": "dft", "known_error": "On compounds of Ce, Yb and the actinides in our tests, it told rightly whether a magnet has a net moment or is an antiferromagnet in 29 of 41, and gave moments to 30 of 43 that have no magnetic order."}, "notes": ["The moments are spins alone, and a site's is that within a sphere whose radius is about 0.4 of its atom's shortest bond.", "The values with spin–orbit coupling rest on a further run, with no atom moved and the spins started along c. All the others leave it out. A small change in an actinide's spin doesn't show that the coupling matters little.", "A partly filled 5f shell has several states in r²SCAN, and a calculation can end in one that is up to 0.1 eV per atom above the lowest, with another gap and another ranking of the magnetic orders.", "The moments on plutonium are the spins alone, without the orbital moment, which opposes the spin and is usually as large or larger. The real moments on plutonium, and their order, may be quite different, or they may vanish. With five 5f electrons plutonium's real moment is about 1 μB at most, and with six it is zero, so a larger spin here doesn't mean a larger real moment.", "r²SCAN puts the filled 5f levels of plutonium too high and the empty ones too low, so the real gap may be much wider than r²SCAN's, as it was by 1.5 to 2 eV in our tests of three dioxides.", "With spin–orbit coupling a gap in r²SCAN+rVV10 is usually too narrow, so it needn't be nearer the real one than the gap without."], "caution": "Some of these results are doubtful; see the notes after them.", "values": {"magnetic_order": "ferromagnetic", "kind_of_order_is_decided_in_this_method": false, "net_moment_μB_per_formula_unit": 5.0, "magnetisation_T": 0.18, "site_moments_μB": {"Pu": 4.79}, "with_spin_orbit": {"sizes_of_spin_moments_μB": {"Pu": 4.63}, "net_spin_moment_μB_per_formula_unit": 4.86}, "without_it_on_the_same_k_points": {"sizes_of_spin_moments_μB": {"Pu": 4.79}, "net_spin_moment_μB_per_formula_unit": 5.0}, "list_of_orders": [{"order": "parallel spins", "energy_meV_per_magnetic_atom": 0}, {"order": "spins opposed in all of the Pu–Pu pairs at 7.59 Å and none at 7.72 Å", "energy_meV_per_magnetic_atom": 0.3}, {"order": "spins opposed in none of the Pu–Pu pairs at 7.59 Å and half at 7.72 Å", "energy_meV_per_magnetic_atom": 0.3}, {"order": "spins opposed in all of the Pu–Pu pairs at 7.59 Å and all at 7.72 Å", "energy_meV_per_magnetic_atom": 0.4}]}, "structure": {"cell": {"a": 7.587, "b": 7.845, "c": 13.301, "beta": 124.41}, "sites": [["Rb", "4e", 0.2313, 0.0592, 0.7491], ["Li", "2a", 0, 0, 0], ["Pu", "2d", 0.5, 0, 0.5], ["Br", "4e", 0.1605, 0.2078, 0.4648], ["Br", "4e", 0.2617, 0.6987, 0.4673], ["Br", "4e", 0.3088, 0.0063, 0.2425]], "relaxed_in": "r²SCAN+rVV10", "starting_structure": "a calculated one from the Alexandria database"}, "ground_state": {"method": "r²SCAN+rVV10", "program": "dft", "energy_above_hull_meV_per_atom": 25}, "notes_on_the_results": {"notes": ["By their coarse meshes of k-points, the list's energies can be several meV off.", "The lowest orders that were compared lie within 1 meV per magnetic atom of each other, so in this method the crystal would order only below about 10 K, if at all, unless other pairs of spins couple more strongly.", "The magnetic order is undecided, since the lowest states are too close to rank with confidence. One of them has opposed spins and no net moment, and the values are for another.", "This is the lowest state found from seven collinear starts. The list's distances and energies, per Pu, are from rougher runs with fewer k-points, on the structure relaxed from parallel spins. With the full k-points, and relaxed only where that promised a gain, the best other state lies 0.3 meV per Pu higher. The list leaves out further states, from +0.4 up."]}}